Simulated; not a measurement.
{"step": "Co(acac)3* → Co(acac)2* + acac*", "covered_by": "CH3*, 4 in the cell, or 2.6 a nm²", "abbreviations": {"acac": "acetylacetonate, C5H7O2"}, "face": "CoSi(100)", "about": "Part of a network of reactions for the thermal atomic layer deposition of CoSi on itself. The slab was cut from the crystal at rev-vdW-DF2's lattice (a = 4.419 Å), and is 7.5 Å thick, with its lowest 50% of atoms held and Co and Si outermost. In rev-vdW-DF2 it had the lowest surface energy, by only 1 to 3%, of 29 endings of 6 low-index faces that aren't polar, each in its smallest cell, at chemical potentials midway between those of the film's equilibria with its two neighbouring solids. In rev-vdW-DF2's tests of this slab with Cl, CO and an adatom, a finer k-mesh than the energies' moved an energy of adsorption by up to 0.008 eV (0.5%), a wider cell (where the site was the same) by 0.005 eV (0.3%), and more held layers by 0.01 eV (0.7%), where the percentages are of those energies' mean size. The clean slab has no moment in rev-vdW-DF2, but r²SCAN+rVV10 has a magnetic state that is 20 meV an atom lower, which isn't used.", "method": "Plane-wave PAW DFT in our DFT code. rev-vdW-DF2 made the structures and vibrations, from starts that learned potentials proposed, and r²SCAN+rVV10, optB88-vdW and RPBE are single points on those structures. optB88-vdW is close kin to rev-vdW-DF2, so their agreement shows little. RPBE has no dispersion, so it binds large fragments too weakly, to the slab and to each other. A star marks what is adsorbed. Energies are electronic, with no zero-point energy unless they say so. PET-MAD ran with D3 dispersion. The slab is Co64Si64, with its lowest 64 atoms held, in a cell of 1.56 nm² by 27.5 Å, with a dipole correction. Its k-mesh is 2×2 shifted for structures and 2×2 shifted for energies, which are extrapolated from a Gaussian smearing of 0.2 eV. Each energy had a search for lower electronic states. rev-vdW-DF2's also tested for a magnet, and the other methods have spin only where it found one. In a bond or a structure the slab's atoms are marked (s) and the layer's (l), and z is from the slab's highest atom under the layer alone. Atoms count as bonded within 1.22 times the sum of their covalent radii plus 0.1 Å, and hollows of different stacking aren't told apart. Wavenumbers are with the slab held still, so by the reduced mass the stretch of a bond to one of its atoms is too low, by up to about half where that atom is much the lighter. The layer is held still too, so the stretch of a heavy atom's bond to one of its light atoms can be several times too low. The layer's copies are spectators, and whatever the equation names is added to them. Every structure has that same count, which stay whole on the slab but are arranged anew, and its energy is taken against the layer alone, as its own search arranged it, which needn't be the lowest way. What is added can squeeze the spectators into the rest of a small cell, which can cost more than on a wide face at this coverage. Only a metal atom that is added, bare or in a complex, may bond to spectators, and not if one of its ligands is their like. Any other bond to one counts as another species, and so as another step. Whether such a layer would form, or last at a process's temperature, isn't tested here. Each reactant and product is at its lowest found, in a cell of its own with the whole layer. But Co(acac)3* was sought by landing the free molecule, so a lower form may lie behind a barrier. A path may pass through such a form, and the values still count from the given one.", "the_layer_alone_in_rev-vdW-DF2": {"copies_by_their_bonds": {"C to 1 Co and 1 Si; H to 1 Co": 4}}, "search": "The learned potential PET-MAD began 32 scans, and refined the lowest. DFT tried 2 of its lowest paths, and a lower one may exist. Moves between sites, of the spectators too, are taken to be faster than the step.", "known_errors": ["Against 15 barriers of small molecules on Ru, Rh, Ir and NiAl, derived from measurements (three are those of functionals that match molecular beams, one of them RPBE), the mean absolute error was 0.41 eV (46% of the mean size) in rev-vdW-DF2, 0.50 (55%) in r²SCAN+rVV10, 0.35 (39%) in optB88-vdW and 0.16 (18%) in RPBE. On average rev-vdW-DF2 put the 7 from the gas 0.56 eV (77%) too low, the 5 splittings on the surface 0.29 eV (31%) too low and the 3 recombinations 0.28 eV (22%) too high. In rev-vdW-DF2, 29 differences between them of over 0.2 eV (0.87 on average) were 58% off, and 86% had the right sign. So rev-vdW-DF2 missed our pass mark (0.2 eV and 25%, with differences under 50% off and 85% right in sign). RPBE met it. Trends between faces are barely tested. No measured case had a halogen, a precursor or a large ligand, or was on Mo or a silicide.", "In all 26 whole reactions that were checked against tabulated enthalpies (of metal halides, carbonyls and RuO₄), all four methods put the way from the gaseous precursor to the film too far uphill, by a mean 1.6 to 1.9 eV a molecule (47% to 57% of the mean size). Their spread doesn't show this error, and how it's shared among the steps is unknown.", "That check is of clean faces. Among spectators only two values were checked, water's binding among O on Ru and CO's barrier to burning among O on Rh (with 0.44 of a layer, against the measured 0.5), and the mean absolute error was 0.18 eV (20% of the mean size) in rev-vdW-DF2, 0.33 (37%) in r²SCAN+rVV10, 0.18 (21%) in optB88-vdW and 0.27 (30%) in RPBE. These are too few for a pass.", "A lower arrangement may exist. A fragment that is no step's reactant has seldom had such a start.", "Of 161 random states and tops on covered faces, a search twice as long from another seed found one lower by over 0.1 eV for 29 (18%), by 1.12 eV at most, and only a higher one for 25. It found one for 1 of the 2 that had none.", "In 14 random cases with no spin in the narrower cells, VASP's r²SCAN+rVV10 gave the saddles' heights over their two ends within 0.008 eV of this program's on average (1.0% of their mean size), and 0.04 eV at worst."], "outcome": "The top is a saddle that was converged on DFT's forces, with a negative curvature along its mode. DFT relaxations from its two sides gave the structures before and after it. Those could stop at 0.05 eV/Å, so either may be a shelf and no true minimum. It's the highest point of a path of several stages, not all of which DFT followed. The Co–O distance is already 2.31 Å in the minimum before this saddle, which is past what counts as a bond. ", "top_above_the_reactants_eV": {"covered": {"r²SCAN+rVV10": 1.51, "optB88-vdW": 1.16, "RPBE": 1.3}}, "top_above_the_free_molecule_eV": {"covered": {"r²SCAN+rVV10": -0.64, "optB88-vdW": -0.93, "RPBE": 2.72, "signs": "differ, but only by RPBE's"}}, "rates": {"about": "By transition-state theory, at kT/h over the highest in free energy of the top and the two sides, with no tunnelling, diffusion or count of equivalent paths. Where two fragments meet, a constant is per site, and is to be multiplied by both coverages. The adsorbate's atoms vibrate harmonically on a rigid slab, with imaginary modes and those under 50 cm⁻¹ raised to that, which understates the entropy of what is loosely bound. They leave out the layer's own vibrations and the entropy of its arrangements. The products apart have no energy here, so no rise to them is counted.", "°C": [200, 300, 400], "forward": {"rev-vdW-DF2_zero_point_change_to_the_top_eV": -0.05, "rev-vdW-DF2_prefactor_over_the_top_at_300_°C_per_s": "1.3e+12", "log10_rate_constant_per_s": {"rev-vdW-DF2": [0.7, 2.7, 4.1], "r²SCAN+rVV10": [-3.5, -0.7, 1.2], "optB88-vdW": [0.2, 2.3, 3.8], "RPBE": [-1.3, 1.1, 2.7], "range": [4.2, 3.4, 2.9], "range_without_RPBE": [4.2, 3.4, 2.9]}}, "from_the_gas": {"about": "Of an ideal gas that is trapped at every collision, and then either leaves or takes this step, on 15 sites a nm². It assumes a free way to where the path begins, which may be a ready hole in the layer, so the real chance may be orders of magnitude lower.", "collisions_per_site_and_s_at_10_Pa": [4300.0, 3900.0, 3600.0], "log10_chance_per_collision_if_the_way_in_is_free": {"rev-vdW-DF2": [-1.1, -2.5, -3.5], "r²SCAN+rVV10": [-2.1, -3.3, -4.2], "optB88-vdW": [0.0, -0.8, -2.0], "RPBE": [-37.8, -32.8, -29.3], "range": [37.8, 32.0, 27.3], "range_without_RPBE": [2.1, 2.5, 2.2]}}}, "in_rev-vdW-DF2": {"apart": {"Co(acac)3*": "C to 1 Co (×2); O to 1 Si; O to 1 Co"}, "along_the_path": {"before": {"eV_against_the_top_on_the_structures_mesh": -0.63, "parting_Co1–O15_Å": 2.31, "bonded": "O to 1 Si (×2); C to 1 Co (×2); C to 1 Si; O to 1 Co"}, "top": {"eV_against_the_top_on_the_structures_mesh": 0.0, "parting_Co1–O15_Å": 3.34, "bonded": "O to 1 Si (×2); C to 1 Co (×2); C to 1 Si; O to 1 Co"}, "after": {"eV_against_the_top_on_the_structures_mesh": -0.16, "parting_Co1–O15_Å": 3.35, "bonded": "O to 1 Si (×2); C to 1 Co (×2); C to 1 Si; O to 1 Co"}}, "at_the_top": {"bonds_to_the_slab_Å": {"O7–Si(s)": [2.25], "C8–Co(s)": [2.09], "C10–Co(s)": [2.13], "O15–Si(s)": [1.71], "C22–Si(s)": [2.13], "O29–Co(s)": [2.01]}, "own_bonds_Å": {"C2–C6": 1.5, "C6–O7": 1.26, "C6–C8": 1.44, "C8–C10": 1.44, "C10–C11": 1.5, "C10–O15": 1.4, "C16–C20": 1.49, "Co1–O21": 1.89, "C20–O21": 1.27, "C20–C22": 1.46, "Co1–C24": 1.96, "C22–C24": 1.51, "C24–C25": 1.5, "Co1–O29": 1.89, "C24–O29": 1.36, "C30–C34": 1.5, "Co1–O35": 1.85, "C34–O35": 1.29, "C34–C36": 1.4, "C36–C38": 1.4, "C38–C39": 1.51, "Co1–O43": 1.84, "C38–O43": 1.28}, "bader_charge_e": -1.77, "bader_charges_e": {"Co1": 1.09, "C2": -0.02, "C6": 0.82, "O7": -1.16, "C8": -0.14, "C10": 0.41, "C11": 0.02, "O15": -1.29, "C16": -0.0, "C20": 0.79, "O21": -1.06, "C22": -0.39, "C24": 0.48, "C25": 0.01, "O29": -1.02, "C30": 0.02, "O35": -1.09, "C36": -0.06, "C39": 0.02, "O43": -1.08}, "work_function_eV": {"the_layer_alone": 4.27, "with_it": 3.59}, "wavenumbers_cm-1": "12i 29 40 48 69 80 82 94 101 103 108 110 139 146 160 167 170 175 180 203 208 212 229 237 252 261 268 275 276 290 291 315 321 363 368 391 398 418 427 437 464 465 501 527 529 562 576 606 618 644 651 661 675 679 765 805 835 839 844 896 923 932 938 941 955 979 981 986 991 1000 1002 1006 1012 1015 1019 1112 1114 1171 1197 1199 1217 1243 1276 1295 1315 1326 1333 1344 1346 1348 1353 1373 1391 1403 1407 1409 1414 1414 1419 1420 1422 1431 1433 1444 1490 1501 1512 1521 2606 2775 2882 2911 2944 2953 2964 2966 2977 2986 2992 2994 3005 3044 3046 3046 3052 3053 3061 3076 3109", "to_the_nearest_spectators_Å": ["H9–H(l) 1.97", "H13–H(l) 2.07", "H28–H(l) 2.23"], "structure_Å": "Co1 0.00 0.00 3.43; C2 -0.71 4.34 3.00; H3 0.25 4.07 3.46; H4 -1.38 4.80 3.74; H5 -0.51 5.10 2.21; C6 -1.33 3.16 2.32; O7 -0.58 2.20 1.96; C8 -2.73 3.17 2.03; H9 -3.29 4.00 2.45; C10 -3.46 1.93 1.82; C11 -4.75 1.72 2.56; H12 -4.53 1.05 3.41; H13 -5.51 1.22 1.93; H14 -5.17 2.66 2.94; O15 -2.75 0.73 1.69; C16 -1.76 -3.57 2.54; H17 -2.58 -3.41 1.78; H18 -2.27 -3.60 3.51; H19 -1.27 -4.52 2.32; C20 -0.81 -2.42 2.52; O21 -1.26 -1.32 2.96; C22 0.59 -2.49 2.13; H23 1.06 -3.44 2.44; C24 1.27 -1.22 2.57; C25 2.66 -1.32 3.12; H26 2.99 -0.38 3.57; H27 2.71 -2.12 3.87; H28 3.36 -1.58 2.29; O29 0.94 -0.15 1.80; C30 -2.01 1.09 6.90; H31 -1.82 1.82 7.69; H32 -2.96 1.33 6.39; H33 -2.12 0.09 7.35; C34 -0.90 1.05 5.88; O35 -1.08 0.21 4.92; C36 0.22 1.89 6.01; H37 0.28 2.55 6.87; C38 1.25 1.91 5.06; C39 2.45 2.81 5.25; H40 2.35 3.46 6.12; H41 2.61 3.42 4.35; H42 3.36 2.19 5.37; O43 1.27 1.22 3.99; Si(s) -1.67 1.01 0.39; Co(s) -3.09 2.94 -0.02; Si(s) 1.03 -2.42 0.05; Co(s) 0.18 -0.21 -0.06; H(l) -5.06 4.86 2.34; H(l) -6.30 -0.67 1.62; H(l) 3.19 -3.70 1.63"}}, "notes": ["On the clean face's lowest proposed path DFT found no saddle, as it only rises towards the products, so there is no top to compare.", "In RPBE the reactant lies above the free molecule at this structure, so barriers and rates from that state mean little there."], "doubts": ["The barrier to getting through the layer from the gas has no estimate here, and may be what limits this step."], "notes_on_the_results": {"doubts": ["The top, with the layer, moves an atom of the slab by about 0.76 Å, so it doesn't simply lie on the face as that was cut."]}, "run_times": ["a search for a fragment's layers with the learned potential PET-MAD (224 atoms): 8,632 s on 16 vCPUs (AMD EPYC).", "anneals by molecular dynamics, and relaxations with a learned potential, and not DFT (144 atoms): 130 s on one shared H100.", "relaxations with a learned potential, and not DFT (144 atoms): 1 s on one shared H100.", "rev-vdW-DF2 relaxation of a slab in our DFT code, 5 runs (144 atoms): 135 to 319 s each on 16 vCPUs (Intel Xeon).", "rev-vdW-DF2 single point on a slab in our DFT code, with a search for lower electronic states, 4 runs (144 to 187 atoms): 294 to 5,586 s each on 16 vCPUs (Intel Xeon).", "a search for a fragment's poses with the learned potential PET-MAD (171 atoms): 3,131 s on 16 vCPUs (AMD EPYC).", "a search for a step's saddles with the learned potential PET-MAD, 2 runs (171 to 187 atoms): 5,077 to 11,381 s each on 16 vCPUs (AMD EPYC).", "a search for a fragment's poses among spectators with the learned potential PET-MAD (187 atoms): 2,082 s on 16 vCPUs (Intel Xeon).", "rev-vdW-DF2 search for a saddle and its ends in our DFT code, with the learned potential PET-MAD choosing the steps, 2 runs (187 atoms): 884 to 2,975 s each on 16 vCPUs (AMD EPYC).", "r²SCAN+rVV10 single point on a slab in our DFT code, with a search for lower electronic states, 2 runs (144 to 187 atoms): 265 to 452 s each on 16 vCPUs (AMD EPYC, Intel Xeon).", "optB88-vdW single point on a slab in our DFT code, with a search for lower electronic states, 2 runs (144 to 187 atoms): 81 to 128 s each on 16 vCPUs (AMD EPYC, Intel Xeon).", "RPBE single point on a slab in our DFT code, with a search for lower electronic states, 2 runs (144 to 187 atoms): 58 to 187 s each on 16 vCPUs (Intel Xeon).", "rev-vdW-DF2 force constants of an adsorbate by finite differences in our DFT code, 8 runs (187 atoms): 956 to 3,823 s each on 16 vCPUs (AMD EPYC, Intel Xeon)."]}